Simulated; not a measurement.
{"formula": "EuAg2SnS4", "space_group": "I222", "property": "Bader charges", "method": {"name": "r²SCAN, with Bader's analysis of the density", "program": "our DFT code", "known_error": "In our tests on over 100 crystals, our DFT code's and VASP's mean charges of an element differed by 0.01 e in the median, and by about 0.3 e at most, in perchlorates, where our DFT code's match a calculation with all the electrons."}, "notes": ["A Bader charge is not an oxidation state: in a salt it's usually smaller, and in an alloy it also counts how the atoms share the space.", "Our own script averages the atoms' charges, and gives any maximum of the density on a bond between two like atoms of a non-metal or metalloid to those atoms.", "The values leave out spin–orbit coupling.", "The remaining notes are on the crystal's structure and ground state.", "r²SCAN can make the volume of a compound of divalent Eu 5% too small.", "r²SCAN puts europium's filled 4f states too high, so the real gap may be much wider than r²SCAN's.", "The ground state's two gaps alone don't show whether spin–orbit coupling has inverted the bands.", "With spin–orbit coupling a gap in r²SCAN is usually too narrow, unless the bands are inverted, so it needn't be nearer the real one than the gap without.", "r²SCAN can choose the wrong magnetic order, or give one to a crystal that really has none."], "caution": "The crystal's structure or ground state is in some doubt; see the notes after the results.", "values": {"mean_charges_e": {"Ag": 0.39, "Eu": 1.57, "Sn": 1.58, "S": -0.98}, "mean_basin_volumes_Å3": {"Ag": 20.9, "Eu": 21.7, "Sn": 17.0, "S": 27.1}}, "structure": {"cell": {"a": 6.927, "b": 7.088, "c": 7.686}, "sites": [["Ag", "4i", 0, 0, 0.3063], ["Eu", "2b", 0.5, 0, 0], ["Sn", "2d", 0, 0.5, 0], ["S", "8k", 0.2018, 0.3049, 0.1801]], "relaxed_in": "r²SCAN", "starting_structure": "a calculated one from the Open Quantum Materials Database"}, "ground_state": {"method": "r²SCAN", "program": "our DFT code", "energy_above_hull_meV_per_atom": 42, "magnetic_order": "antiferromagnetic", "kind_of_order_is_decided_in_this_method": false}, "notes_on_the_results": {"notes": ["The remaining notes are on the crystal's structure and ground state.", "The magnetic order is undecided, since the lowest states are too close to rank with confidence."]}, "run_times": {"this_property": ["Our DFT code, r²SCAN single point with Bader charges (16 atoms, 96 k-points, spin-polarised): 47 s on 16 vCPUs (Intel Xeon)."]}}